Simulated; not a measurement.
{"material": "amorphous B₀.₆Lu₀.₄O₁.₅ on GaN", "family": "amorphous insulators on GaN and silicon carbide", "design": {"channel": "GaN", "host": "B", "guest": "Lu", "share": 0.4, "nitrogen": 0}, "what": "one periodic stack of amorphous B₀.₆Lu₀.₄O₁.₅ and GaN(0001), with two interfaces", "formula": "Ga120Lu20B30H18N120O84", "method": "Quenched from the melt with the learned potential PET-MAD, and partly relaxed in r²SCAN with the channel's inner planes held. The barriers use this stack's line-up, HSE06 edges for the channel, and dielectric-dependent PBE0 edges for the vibrating glass. The channel is two mirrored halves, whose backs are capped with hydrogen and face each other across a gap.", "check_against_measurements": {"summary": "Barriers for holes were compared with 18 photoemission values from three groups, mostly of simple oxides on GaN. A change of insulator within one group's values was 0.63 eV off, against 1.03 eV for predicting no change, but among the metal oxides alone it was hardly better than predicting no change. Barriers for electrons failed the same check (1.6 eV off, no better than no change), and oxynitrides, the interface's own dipole and the other properties are unchecked.", "properties": {"barrier for holes": {"bar": "missed, with an error in a change of 0.63 eV, where 0.5 was allowed and predicting no change gives 1.03", "least_change_taken_as_resolved": "0.65 eV"}}, "failed": {"barrier for electrons": "an error in a change of 1.63 eV, against a bar of 0.50 and 1.60 for predicting no change"}}, "known_limit": "Against 12 measured cases on GaN and SiC, ten of this method's conduction edges were within about 0.8 eV, as often high as low. MgO's was about 3 eV too low, and that of an oxide of Al and Ti 1.5 eV too high. So a change in the barrier for electrons between insulators was no better than predicting none.", "caveats": ["By our own rule, a cell is partly crystallised if its cations' strongest Bragg peak is over half a perfect crystal's. Glassy ones have 0.15 to 0.4 of it, and some lie between.", "The hybrid's gaps of these glasses can miss those of real films by about 2 eV either way. Silica's is 9.9 eV against a measured 8.9 (Afanas'ev and Stesmans, 2000), and MgO's barriers on GaN are 2.3 eV for holes and 0.1 for electrons, against a measured 1.2 and 2.8 (Supardan and colleagues, 2019)."], "quench_ps": 13.8, "partly_crystallised": false, "strongest_bragg_peak_of_the_cations": 0.211, "barriers_ev": {"electrons": 3.25, "holes": 1.239}, "r2scan_gap_at_one_k_point_ev": 1.528, "largest_force_left_ev_angstrom": 0.052, "structure_from_learned_potential": {"lattice_angstrom": [[9.567, 5.524, 0.0], [-9.567, 5.524, 0.0], [0.0, 0.0, 46.211]], "sites_fractional": [["Ga", 0.9981, 0.5004, 0.6019], ["Ga", 0.1549, 0.8284, 0.6098], ["Ga", 0.9998, 0.002, 0.6089], ["Ga", 0.1597, 0.3324, 0.6077], ["Ga", 0.3343, 0.6734, 0.6055], ["Ga", 0.3322, 0.1647, 0.608], ["Ga", 0.4993, 0.4997, 0.6041], ["Ga", 0.6662, 0.8365, 0.6049], ["Ga", 0.4893, 0.9928, 0.6055], ["Ga", 0.6717, 0.3354, 0.6065], ["Ga", 0.8235, 0.6615, 0.6049], ["Ga", 0.8319, 0.1704, 0.605], ["N", 0.1665, 0.6708, 0.5931], ["N", 0.3227, 0.9936, 0.5934], ["N", 0.1663, 0.1681, 0.5944], ["N", 0.3297, 0.5008, 0.5943], ["N", 0.5008, 0.8349, 0.5918], ["N", 0.5008, 0.3316, 0.5938], ["N", 0.6619, 0.6688, 0.5915], ["N", 0.8352, 0.0038, 0.5935], ["N", 0.6588, 0.1618, 0.5931], ["N", 0.8292, 0.5009, 0.591], ["N", 0.9918, 0.8317, 0.594], ["N", 0.9996, 0.3334, 0.5909], ["Ga", 0.1673, 0.6688, 0.5506], ["Ga", 0.3311, 0.9988, 0.5512], ["Ga", 0.1666, 0.1666, 0.5516], ["Ga", 0.332, 0.4997, 0.551], ["Ga", 0.5005, 0.8338, 0.5499], ["Ga", 0.5, 0.3321, 0.551], ["Ga", 0.6665, 0.6673, 0.5498], ["Ga", 0.8347, 0.0008, 0.5509], ["Ga", 0.6655, 0.1659, 0.5507], ["Ga", 0.832, 0.5, 0.5495], ["Ga", 0.9997, 0.8337, 0.5514], ["Ga", 0.0006, 0.3328, 0.5497], ["N", 0.0, 0.5, 0.5371], ["N", 0.1667, 0.8333, 0.5371], ["N", 0.0, 0.0, 0.5371], ["N", 0.1667, 0.3333, 0.5371], ["N", 0.3333, 0.6667, 0.5371], ["N", 0.3333, 0.1667, 0.5371], ["N", 0.5, 0.5, 0.5371], ["N", 0.6667, 0.8333, 0.5371], ["N", 0.5, 0.0, 0.5371], ["N", 0.6667, 0.3333, 0.5371], ["N", 0.8333, 0.6667, 0.5371], ["N", 0.8333, 0.1667, 0.5371], ["Ga", 0.0, 0.5, 0.4948], ["Ga", 0.1667, 0.8333, 0.4948], ["Ga", 0.0, 0.0, 0.4948], ["Ga", 0.1667, 0.3333, 0.4948], ["Ga", 0.3333, 0.6667, 0.4948], ["Ga", 0.3333, 0.1667, 0.4948], ["Ga", 0.5, 0.5, 0.4948], ["Ga", 0.6667, 0.8333, 0.4948], ["Ga", 0.5, 0.0, 0.4948], ["Ga", 0.6667, 0.3333, 0.4948], ["Ga", 0.8333, 0.6667, 0.4948], ["Ga", 0.8333, 0.1667, 0.4948], ["N", 0.1667, 0.6667, 0.4809], ["N", 0.3333, 1.0, 0.4809], ["N", 0.1667, 0.1667, 0.4809], ["N", 0.3333, 0.5, 0.4809], ["N", 0.5, 0.8333, 0.4809], ["N", 0.5, 0.3333, 0.4809], ["N", 0.6667, 0.6667, 0.4809], ["N", 0.8333, 1.0, 0.4809], ["N", 0.6667, 0.1667, 0.4809], ["N", 0.8333, 0.5, 0.4809], ["N", 0.0, 0.8333, 0.4809], ["N", 1.0, 0.3333, 0.4809], ["Ga", 0.1667, 0.6667, 0.4386], ["Ga", 0.3333, 1.0, 0.4386], ["Ga", 0.1667, 0.1667, 0.4386], ["Ga", 0.3333, 0.5, 0.4386], ["Ga", 0.5, 0.8333, 0.4386], ["Ga", 0.5, 0.3333, 0.4386], ["Ga", 0.6667, 0.6667, 0.4386], ["Ga", 0.8333, 1.0, 0.4386], ["Ga", 0.6667, 0.1667, 0.4386], ["Ga", 0.8333, 0.5, 0.4386], ["Ga", 0.0, 0.8333, 0.4386], ["Ga", 1.0, 0.3333, 0.4386], ["N", 0.0, 0.5, 0.4247], ["N", 0.1667, 0.8333, 0.4247], ["N", 0.0, 0.0, 0.4247], ["N", 0.1667, 0.3333, 0.4247], ["N", 0.3333, 0.6667, 0.4247], ["N", 0.3333, 0.1667, 0.4247], ["N", 0.5, 0.5, 0.4247], ["N", 0.6667, 0.8333, 0.4247], ["N", 0.5, 0.0, 0.4247], ["N", 0.6667, 0.3333, 0.4247], ["N", 0.8333, 0.6667, 0.4247], ["N", 0.8333, 0.1667, 0.4247], ["Ga", 0.0, 0.5, 0.3823], ["Ga", 0.1667, 0.8333, 0.3823], ["Ga", 0.0, 0.0, 0.3823], ["Ga", 0.1667, 0.3333, 0.3823], ["Ga", 0.3333, 0.6667, 0.3823], ["Ga", 0.3333, 0.1667, 0.3823], ["Ga", 0.5, 0.5, 0.3823], ["Ga", 0.6667, 0.8333, 0.3823], ["Ga", 0.5, 0.0, 0.3823], ["Ga", 0.6667, 0.3333, 0.3823], ["Ga", 0.8333, 0.6667, 0.3823], ["Ga", 0.8333, 0.1667, 0.3823], ["N", 0.1667, 0.6667, 0.3685], ["N", 0.3333, 1.0, 0.3685], ["N", 0.1667, 0.1667, 0.3685], ["N", 0.3333, 0.5, 0.3685], ["N", 0.5, 0.8333, 0.3685], ["N", 0.5, 0.3333, 0.3685], ["N", 0.6667, 0.6667, 0.3685], ["N", 0.8333, 1.0, 0.3685], ["N", 0.6667, 0.1667, 0.3685], ["N", 0.8333, 0.5, 0.3685], ["N", 0.0, 0.8333, 0.3685], ["N", 1.0, 0.3333, 0.3685], ["H", 0.3333, 1.0, 0.3464], ["H", 0.1667, 0.1667, 0.3464], ["H", 0.3333, 0.5, 0.3464], ["H", 0.5, 0.8333, 0.3464], ["H", 0.6667, 0.6667, 0.3464], ["H", 0.6667, 0.1667, 0.3464], ["H", 0.8333, 0.5, 0.3464], ["H", 0.0, 0.8333, 0.3464], ["H", 1.0, 0.3333, 0.3464], ["Ga", 0.9982, 0.4923, 0.0003], ["Ga", 0.1712, 0.8275, 0.9988], ["Ga", 0.9999, 0.9894, 0.9984], ["Ga", 0.1701, 0.3289, 0.999], ["Ga", 0.338, 0.6622, 0.0017], ["Ga", 0.3382, 0.1637, 0.9999], ["Ga", 0.5051, 0.5041, 0.002], ["Ga", 0.6713, 0.8389, 0.9992], ["Ga", 0.5008, 0.0011, 0.0011], ["Ga", 0.6701, 0.3354, 0.0024], ["Ga", 0.8393, 0.6678, 0.004], ["Ga", 0.8355, 0.1615, 0.9988], ["N", 0.1673, 0.6574, 0.0134], ["N", 0.3334, 0.9965, 0.0147], ["N", 0.1675, 0.16, 0.0119], ["N", 0.3348, 0.4955, 0.0148], ["N", 0.5019, 0.834, 0.0137], ["N", 0.502, 0.335, 0.014], ["N", 0.6707, 0.672, 0.0144], ["N", 0.8392, 0.999, 0.014], ["N", 0.6702, 0.1668, 0.0135], ["N", 0.8377, 0.4998, 0.0157], ["N", 0.0092, 0.8319, 0.0149], ["N", 0.002, 0.3274, 0.013], ["Ga", 0.1663, 0.6657, 0.0559], ["Ga", 0.3328, 0.9991, 0.0563], ["Ga", 0.1663, 0.1652, 0.0552], ["Ga", 0.3329, 0.499, 0.0566], ["Ga", 0.5007, 0.8337, 0.0562], ["Ga", 0.4998, 0.3333, 0.0564], ["Ga", 0.667, 0.6682, 0.0566], ["Ga", 0.8345, 0.9999, 0.0558], ["Ga", 0.6676, 0.1663, 0.0561], ["Ga", 0.8345, 0.5001, 0.0572], ["Ga", 0.0025, 0.8346, 0.0565], ["Ga", 0.0004, 0.3322, 0.0556], ["N", 0.0, 0.5, 0.0701], ["N", 0.1667, 0.8333, 0.0701], ["N", 0.0, 0.0, 0.0701], ["N", 0.1667, 0.3333, 0.0701], ["N", 0.3333, 0.6667, 0.0701], ["N", 0.3333, 0.1667, 0.0701], ["N", 0.5, 0.5, 0.0701], ["N", 0.6667, 0.8333, 0.0701], ["N", 0.5, 0.0, 0.0701], ["N", 0.6667, 0.3333, 0.0701], ["N", 0.8333, 0.6667, 0.0701], ["N", 0.8333, 0.1667, 0.0701], ["Ga", 0.0, 0.5, 0.1124], ["Ga", 0.1667, 0.8333, 0.1124], ["Ga", 0.0, 0.0, 0.1124], ["Ga", 0.1667, 0.3333, 0.1124], ["Ga", 0.3333, 0.6667, 0.1124], ["Ga", 0.3333, 0.1667, 0.1124], ["Ga", 0.5, 0.5, 0.1124], ["Ga", 0.6667, 0.8333, 0.1124], ["Ga", 0.5, 0.0, 0.1124], ["Ga", 0.6667, 0.3333, 0.1124], ["Ga", 0.8333, 0.6667, 0.1124], ["Ga", 0.8333, 0.1667, 0.1124], ["N", 0.1667, 0.6667, 0.1263], ["N", 0.3333, 1.0, 0.1263], ["N", 0.1667, 0.1667, 0.1263], ["N", 0.3333, 0.5, 0.1263], ["N", 0.5, 0.8333, 0.1263], ["N", 0.5, 0.3333, 0.1263], ["N", 0.6667, 0.6667, 0.1263], ["N", 0.8333, 1.0, 0.1263], ["N", 0.6667, 0.1667, 0.1263], ["N", 0.8333, 0.5, 0.1263], ["N", 0.0, 0.8333, 0.1263], ["N", 1.0, 0.3333, 0.1263], ["Ga", 0.1667, 0.6667, 0.1686], ["Ga", 0.3333, 1.0, 0.1686], ["Ga", 0.1667, 0.1667, 0.1686], ["Ga", 0.3333, 0.5, 0.1686], ["Ga", 0.5, 0.8333, 0.1686], ["Ga", 0.5, 0.3333, 0.1686], ["Ga", 0.6667, 0.6667, 0.1686], ["Ga", 0.8333, 1.0, 0.1686], ["Ga", 0.6667, 0.1667, 0.1686], ["Ga", 0.8333, 0.5, 0.1686], ["Ga", 0.0, 0.8333, 0.1686], ["Ga", 1.0, 0.3333, 0.1686], ["N", 0.0, 0.5, 0.1825], ["N", 0.1667, 0.8333, 0.1825], ["N", 0.0, 0.0, 0.1825], ["N", 0.1667, 0.3333, 0.1825], ["N", 0.3333, 0.6667, 0.1825], ["N", 0.3333, 0.1667, 0.1825], ["N", 0.5, 0.5, 0.1825], ["N", 0.6667, 0.8333, 0.1825], ["N", 0.5, 0.0, 0.1825], ["N", 0.6667, 0.3333, 0.1825], ["N", 0.8333, 0.6667, 0.1825], ["N", 0.8333, 0.1667, 0.1825], ["Ga", 0.0, 0.5, 0.2248], ["Ga", 0.1667, 0.8333, 0.2248], ["Ga", 0.0, 0.0, 0.2248], ["Ga", 0.1667, 0.3333, 0.2248], ["Ga", 0.3333, 0.6667, 0.2248], ["Ga", 0.3333, 0.1667, 0.2248], ["Ga", 0.5, 0.5, 0.2248], ["Ga", 0.6667, 0.8333, 0.2248], ["Ga", 0.5, 0.0, 0.2248], ["Ga", 0.6667, 0.3333, 0.2248], ["Ga", 0.8333, 0.6667, 0.2248], ["Ga", 0.8333, 0.1667, 0.2248], ["N", 0.1667, 0.6667, 0.2387], ["N", 0.3333, 1.0, 0.2387], ["N", 0.1667, 0.1667, 0.2387], ["N", 0.3333, 0.5, 0.2387], ["N", 0.5, 0.8333, 0.2387], ["N", 0.5, 0.3333, 0.2387], ["N", 0.6667, 0.6667, 0.2387], ["N", 0.8333, 1.0, 0.2387], ["N", 0.6667, 0.1667, 0.2387], ["N", 0.8333, 0.5, 0.2387], ["N", 0.0, 0.8333, 0.2387], ["N", 1.0, 0.3333, 0.2387], ["H", 0.3333, 1.0, 0.2607], ["H", 0.1667, 0.1667, 0.2607], ["H", 0.3333, 0.5, 0.2607], ["H", 0.5, 0.8333, 0.2607], ["H", 0.6667, 0.6667, 0.2607], ["H", 0.6667, 0.1667, 0.2607], ["H", 0.8333, 0.5, 0.2607], ["H", 0.0, 0.8333, 0.2607], ["H", 1.0, 0.3333, 0.2607], ["O", 0.6763, 0.8789, 0.96], ["O", 0.1634, 0.8648, 0.8126], ["O", 0.2821, 0.3569, 0.8203], ["O", 0.3037, 0.798, 0.7857], ["O", 0.1179, 0.3284, 0.9123], ["O", 0.6592, 0.1332, 0.6997], ["Lu", 0.7899, 0.0341, 0.7916], ["O", 0.5186, 0.5436, 0.9615], ["O", 0.374, 0.6542, 0.961], ["O", 0.5378, 0.8556, 0.6808], ["B", 0.8001, 0.2959, 0.8716], ["O", 0.6908, 0.8475, 0.645], ["O", 0.3033, 0.0946, 0.79], ["O", 0.9025, 0.3704, 0.6824], ["B", 0.7594, 0.067, 0.8919], ["Lu", 0.5898, 0.9608, 0.7291], ["B", 0.2617, 0.2544, 0.7114], ["O", 0.0647, 0.9626, 0.7794], ["B", 0.8247, 0.4256, 0.9497], ["O", 0.4602, 0.9615, 0.6459], ["O", 0.8211, 0.1337, 0.9592], ["O", 0.4821, 0.0073, 0.9607], ["B", 0.1739, 0.9908, 0.802], ["O", 0.1095, 0.8062, 0.6491], ["O", 0.447, 0.9409, 0.8372], ["B", 0.2033, 0.7126, 0.8831], ["O", 0.6084, 0.5073, 0.8901], ["B", 0.3781, 0.932, 0.8616], ["O", 0.3862, 0.0963, 0.7032], ["O", 0.9681, 0.484, 0.6405], ["O", 0.4982, 0.0849, 0.7469], ["O", 0.2047, 0.3411, 0.9605], ["B", 0.0228, 0.0431, 0.8404], ["O", 0.0118, 0.1895, 0.7691], ["O", 0.7139, 0.333, 0.6462], ["O", 0.9494, 0.446, 0.9606], ["O", 0.835, 0.8708, 0.7618], ["Lu", 0.5408, 0.1624, 0.6691], ["O", 0.3793, 0.1603, 0.9613], ["O", 0.3837, 0.0309, 0.9197], ["O", 0.1951, 0.8054, 0.9609], ["B", 0.4139, 0.5617, 0.9496], ["Lu", 0.7983, 0.3196, 0.7247], ["O", 0.3793, 0.469, 0.7651], ["O", 0.6047, 0.7039, 0.7445], ["B", 0.3051, 0.7147, 0.7063], ["O", 0.9899, 0.2695, 0.7213], ["O", 0.1553, 0.3447, 0.6479], ["B", 0.6676, 0.893, 0.671], ["Lu", 0.6797, 0.5359, 0.9316], ["B", 0.8883, 0.8018, 0.949], ["O", 0.6978, 0.379, 0.9632], ["O", 0.3605, 0.7037, 0.6456], ["O", 0.7098, 0.9865, 0.868], ["O", 0.0063, 0.0032, 0.6495], ["B", 0.7396, 0.7467, 0.7482], ["Lu", 0.2263, 0.2472, 0.7789], ["O", 0.7001, 0.1704, 0.8005], ["O", 0.3977, 0.6131, 0.8213], ["O", 0.1496, 0.1553, 0.6958], ["O", 0.5765, 0.3075, 0.7229], ["Lu", 0.0042, 0.428, 0.9109], ["B", 0.6435, 0.2951, 0.835], ["B", 0.2193, 0.3779, 0.9319], ["B", 0.3705, 0.4857, 0.8311], ["B", 0.6366, 0.5803, 0.659], ["B", 0.3559, 0.0949, 0.8968], ["O", 0.8233, 0.4586, 0.9214], ["O", 0.5707, 0.903, 0.778], ["B", 0.7577, 0.0053, 0.947], ["O", 0.5104, 0.5099, 0.6446], ["O", 0.5127, 0.2469, 0.8262], ["O", 0.3497, 0.3874, 0.6995], ["O", 0.2152, 0.5794, 0.697], ["O", 0.3525, 0.4937, 0.9244], ["B", 0.9403, 0.1905, 0.7455], ["O", 0.7672, 0.6324, 0.6447], ["O", 0.9803, 0.7892, 0.7034], ["O", 0.8516, 0.2165, 0.6436], ["O", 0.0783, 0.6255, 0.8029], ["O", 0.3096, 0.8142, 0.6857], ["B", 0.4811, 0.1631, 0.7258], ["B", 0.1804, 0.7588, 0.7996], ["B", 0.8574, 0.3495, 0.6533], ["O", 0.4403, 0.4703, 0.8553], ["O", 0.151, 0.07, 0.8269], ["O", 0.8748, 0.7527, 0.8001], ["B", 0.9318, 0.8632, 0.7807], ["O", 0.7885, 0.6589, 0.7381], ["Lu", 0.4129, 0.6797, 0.7735], ["O", 0.8173, 0.7109, 0.8483], ["O", 0.8131, 0.2106, 0.8927], ["O", 0.0078, 0.0117, 0.8687], ["O", 0.3497, 0.1477, 0.647], ["Lu", 0.9439, 0.6025, 0.8361], ["O", 0.1817, 0.636, 0.9077], ["O", 0.3526, 0.2113, 0.8955], ["O", 0.7001, 0.804, 0.8187], ["O", 0.1117, 0.7055, 0.8644], ["O", 0.8168, 0.3715, 0.769], ["O", 0.7574, 0.3939, 0.8178], ["Lu", 0.8136, 0.8535, 0.8829], ["Lu", 0.8555, 0.8206, 0.6722], ["Lu", 0.1995, 0.0054, 0.6759], ["O", 0.7945, 0.1095, 0.747], ["Lu", 0.5391, 0.8081, 0.8444], ["O", 0.915, 0.4206, 0.8667], ["B", 0.4155, 0.0749, 0.949], ["O", 0.6427, 0.6192, 0.6867], ["O", 0.3825, 0.7511, 0.7301], ["B", 0.7909, 0.7563, 0.8229], ["Lu", 0.0512, 0.6147, 0.6782], ["O", 0.8429, 0.6773, 0.9643], ["O", 0.6705, 0.2487, 0.8604], ["Lu", 0.3407, 0.2284, 0.8498], ["O", 0.3511, 0.8202, 0.8808], ["B", 0.4147, 0.8339, 0.6628], ["B", 0.543, 0.5604, 0.8753], ["Lu", 0.3389, 0.8037, 0.9356], ["Lu", 0.9809, 0.1955, 0.6782], ["O", 0.9633, 0.9322, 0.9597], ["B", 0.7629, 0.3117, 0.7938], ["O", 0.3028, 0.2351, 0.7375], ["O", 0.8344, 0.7651, 0.9212], ["Lu", 0.4591, 0.0285, 0.793], ["O", 0.3405, 0.0278, 0.8695], ["O", 0.9127, 0.5597, 0.7161], ["O", 0.7804, 0.9573, 0.6894], ["O", 0.7662, 0.9959, 0.9161], ["B", 0.8972, 0.6712, 0.7205], ["O", 0.5758, 0.6973, 0.8771], ["Lu", 0.5103, 0.4673, 0.7322], ["Lu", 0.3268, 0.5082, 0.6677], ["O", 0.9308, 0.0538, 0.8234]]}, "structure_after_r2scan": {"lattice_angstrom": [[9.567, 5.524, 0.0], [-9.567, 5.524, 0.0], [0.0, 0.0, 46.211]], "sites_fractional": [["Ga", 0.9983, 0.5015, 0.6018], ["Ga", 0.1573, 0.8301, 0.6099], ["Ga", 0.9997, 0.0009, 0.6091], ["Ga", 0.1603, 0.3338, 0.6086], ["Ga", 0.3353, 0.6733, 0.6066], ["Ga", 0.3304, 0.1646, 0.608], ["Ga", 0.4997, 0.4997, 0.604], ["Ga", 0.6669, 0.838, 0.6046], ["Ga", 0.4886, 0.9929, 0.6058], ["Ga", 0.671, 0.3361, 0.6066], ["Ga", 0.8246, 0.663, 0.6057], ["Ga", 0.8321, 0.1715, 0.6053], ["N", 0.1683, 0.6712, 0.5932], ["N", 0.3236, 0.9951, 0.5932], ["N", 0.1654, 0.1689, 0.5945], ["N", 0.3306, 0.5016, 0.5943], ["N", 0.5001, 0.8352, 0.592], ["N", 0.5002, 0.3313, 0.5936], ["N", 0.6628, 0.6696, 0.5916], ["N", 0.8362, 0.0054, 0.5934], ["N", 0.6585, 0.1623, 0.5932], ["N", 0.8285, 0.5018, 0.591], ["N", 0.9929, 0.8313, 0.594], ["N", 0.0002, 0.3344, 0.5911], ["Ga", 0.168, 0.6691, 0.5509], ["Ga", 0.3312, 0.999, 0.5513], ["Ga", 0.1664, 0.1669, 0.5519], ["Ga", 0.3319, 0.4999, 0.5513], ["Ga", 0.5001, 0.8338, 0.5502], ["Ga", 0.4999, 0.3319, 0.5511], ["Ga", 0.6668, 0.6673, 0.55], ["Ga", 0.8351, 0.0013, 0.5511], ["Ga", 0.6653, 0.1658, 0.5509], ["Ga", 0.8318, 0.5003, 0.5497], ["Ga", 0.9997, 0.8335, 0.5516], ["Ga", 0.0008, 0.3328, 0.5499], ["N", 0.0, 0.5, 0.5371], ["N", 0.1667, 0.8333, 0.5371], ["N", 0.0, 0.0, 0.5371], ["N", 0.1667, 0.3333, 0.5371], ["N", 0.3333, 0.6667, 0.5371], ["N", 0.3333, 0.1667, 0.5371], ["N", 0.5, 0.5, 0.5371], ["N", 0.6667, 0.8333, 0.5371], ["N", 0.5, 0.0, 0.5371], ["N", 0.6667, 0.3333, 0.5371], ["N", 0.8333, 0.6667, 0.5371], ["N", 0.8333, 0.1667, 0.5371], ["Ga", 0.0, 0.5, 0.4948], ["Ga", 0.1667, 0.8333, 0.4948], ["Ga", 0.0, 0.0, 0.4948], ["Ga", 0.1667, 0.3333, 0.4948], ["Ga", 0.3333, 0.6667, 0.4948], ["Ga", 0.3333, 0.1667, 0.4948], ["Ga", 0.5, 0.5, 0.4948], ["Ga", 0.6667, 0.8333, 0.4948], ["Ga", 0.5, 0.0, 0.4948], ["Ga", 0.6667, 0.3333, 0.4948], ["Ga", 0.8333, 0.6667, 0.4948], ["Ga", 0.8333, 0.1667, 0.4948], ["N", 0.1667, 0.6667, 0.4809], ["N", 0.3333, 1.0, 0.4809], ["N", 0.1667, 0.1667, 0.4809], ["N", 0.3333, 0.5, 0.4809], ["N", 0.5, 0.8333, 0.4809], ["N", 0.5, 0.3333, 0.4809], ["N", 0.6667, 0.6667, 0.4809], ["N", 0.8333, 1.0, 0.4809], ["N", 0.6667, 0.1667, 0.4809], ["N", 0.8333, 0.5, 0.4809], ["N", 0.0, 0.8333, 0.4809], ["N", 1.0, 0.3333, 0.4809], ["Ga", 0.1667, 0.6667, 0.4386], ["Ga", 0.3333, 1.0, 0.4386], ["Ga", 0.1667, 0.1667, 0.4386], ["Ga", 0.3333, 0.5, 0.4386], ["Ga", 0.5, 0.8333, 0.4386], ["Ga", 0.5, 0.3333, 0.4386], ["Ga", 0.6667, 0.6667, 0.4386], ["Ga", 0.8333, 1.0, 0.4386], ["Ga", 0.6667, 0.1667, 0.4386], ["Ga", 0.8333, 0.5, 0.4386], ["Ga", 0.0, 0.8333, 0.4386], ["Ga", 1.0, 0.3333, 0.4386], ["N", 0.0, 0.5, 0.4247], ["N", 0.1667, 0.8333, 0.4247], ["N", 0.0, 0.0, 0.4247], ["N", 0.1667, 0.3333, 0.4247], ["N", 0.3333, 0.6667, 0.4247], ["N", 0.3333, 0.1667, 0.4247], ["N", 0.5, 0.5, 0.4247], ["N", 0.6667, 0.8333, 0.4247], ["N", 0.5, 0.0, 0.4247], ["N", 0.6667, 0.3333, 0.4247], ["N", 0.8333, 0.6667, 0.4247], ["N", 0.8333, 0.1667, 0.4247], ["Ga", 0.0, 0.5, 0.3823], ["Ga", 0.1667, 0.8333, 0.3823], ["Ga", 0.0, 0.0, 0.3823], ["Ga", 0.1667, 0.3333, 0.3823], ["Ga", 0.3333, 0.6667, 0.3823], ["Ga", 0.3333, 0.1667, 0.3823], ["Ga", 0.5, 0.5, 0.3823], ["Ga", 0.6667, 0.8333, 0.3823], ["Ga", 0.5, 0.0, 0.3823], ["Ga", 0.6667, 0.3333, 0.3823], ["Ga", 0.8333, 0.6667, 0.3823], ["Ga", 0.8333, 0.1667, 0.3823], ["N", 0.1667, 0.6667, 0.3685], ["N", 0.3333, 1.0, 0.3685], ["N", 0.1667, 0.1667, 0.3685], ["N", 0.3333, 0.5, 0.3685], ["N", 0.5, 0.8333, 0.3685], ["N", 0.5, 0.3333, 0.3685], ["N", 0.6667, 0.6667, 0.3685], ["N", 0.8333, 1.0, 0.3685], ["N", 0.6667, 0.1667, 0.3685], ["N", 0.8333, 0.5, 0.3685], ["N", 0.0, 0.8333, 0.3685], ["N", 1.0, 0.3333, 0.3685], ["H", 0.3333, 1.0, 0.3464], ["H", 0.1667, 0.1667, 0.3464], ["H", 0.3333, 0.5, 0.3464], ["H", 0.5, 0.8333, 0.3464], ["H", 0.6667, 0.6667, 0.3464], ["H", 0.6667, 0.1667, 0.3464], ["H", 0.8333, 0.5, 0.3464], ["H", 0.0, 0.8333, 0.3464], ["H", 1.0, 0.3333, 0.3464], ["Ga", 0.9976, 0.4933, 0.0004], ["Ga", 0.1704, 0.829, 0.9991], ["Ga", 0.9995, 0.9911, 0.9987], ["Ga", 0.1701, 0.33, 0.9994], ["Ga", 0.3375, 0.6637, 0.0017], ["Ga", 0.3379, 0.1656, 0.0003], ["Ga", 0.5041, 0.5053, 0.0018], ["Ga", 0.6706, 0.8397, 0.9996], ["Ga", 0.5002, 0.0024, 0.0013], ["Ga", 0.6695, 0.3368, 0.0023], ["Ga", 0.8392, 0.6695, 0.004], ["Ga", 0.8347, 0.1622, 0.999], ["N", 0.167, 0.6584, 0.0135], ["N", 0.3333, 0.9981, 0.015], ["N", 0.1672, 0.1611, 0.0123], ["N", 0.3349, 0.4975, 0.015], ["N", 0.5013, 0.8353, 0.014], ["N", 0.5022, 0.3371, 0.0142], ["N", 0.6703, 0.6726, 0.0146], ["N", 0.8389, 0.0002, 0.0144], ["N", 0.67, 0.1684, 0.0136], ["N", 0.8377, 0.5013, 0.0157], ["N", 0.0089, 0.8335, 0.0151], ["N", 0.0019, 0.3283, 0.0131], ["Ga", 0.1663, 0.6657, 0.0558], ["Ga", 0.3327, 0.9993, 0.0563], ["Ga", 0.1661, 0.1652, 0.0552], ["Ga", 0.333, 0.4994, 0.0566], ["Ga", 0.5005, 0.8339, 0.0562], ["Ga", 0.4998, 0.3337, 0.0564], ["Ga", 0.6669, 0.6682, 0.0565], ["Ga", 0.8345, 0.0001, 0.0559], ["Ga", 0.6675, 0.1666, 0.056], ["Ga", 0.8345, 0.5003, 0.0571], ["Ga", 0.0024, 0.8347, 0.0565], ["Ga", 0.0002, 0.3323, 0.0556], ["N", 0.0, 0.5, 0.0701], ["N", 0.1667, 0.8333, 0.0701], ["N", 0.0, 0.0, 0.0701], ["N", 0.1667, 0.3333, 0.0701], ["N", 0.3333, 0.6667, 0.0701], ["N", 0.3333, 0.1667, 0.0701], ["N", 0.5, 0.5, 0.0701], ["N", 0.6667, 0.8333, 0.0701], ["N", 0.5, 0.0, 0.0701], ["N", 0.6667, 0.3333, 0.0701], ["N", 0.8333, 0.6667, 0.0701], ["N", 0.8333, 0.1667, 0.0701], ["Ga", 0.0, 0.5, 0.1124], ["Ga", 0.1667, 0.8333, 0.1124], ["Ga", 0.0, 0.0, 0.1124], ["Ga", 0.1667, 0.3333, 0.1124], ["Ga", 0.3333, 0.6667, 0.1124], ["Ga", 0.3333, 0.1667, 0.1124], ["Ga", 0.5, 0.5, 0.1124], ["Ga", 0.6667, 0.8333, 0.1124], ["Ga", 0.5, 0.0, 0.1124], ["Ga", 0.6667, 0.3333, 0.1124], ["Ga", 0.8333, 0.6667, 0.1124], ["Ga", 0.8333, 0.1667, 0.1124], ["N", 0.1667, 0.6667, 0.1263], ["N", 0.3333, 1.0, 0.1263], ["N", 0.1667, 0.1667, 0.1263], ["N", 0.3333, 0.5, 0.1263], ["N", 0.5, 0.8333, 0.1263], ["N", 0.5, 0.3333, 0.1263], ["N", 0.6667, 0.6667, 0.1263], ["N", 0.8333, 1.0, 0.1263], ["N", 0.6667, 0.1667, 0.1263], ["N", 0.8333, 0.5, 0.1263], ["N", 0.0, 0.8333, 0.1263], ["N", 1.0, 0.3333, 0.1263], ["Ga", 0.1667, 0.6667, 0.1686], ["Ga", 0.3333, 1.0, 0.1686], ["Ga", 0.1667, 0.1667, 0.1686], ["Ga", 0.3333, 0.5, 0.1686], ["Ga", 0.5, 0.8333, 0.1686], ["Ga", 0.5, 0.3333, 0.1686], ["Ga", 0.6667, 0.6667, 0.1686], ["Ga", 0.8333, 1.0, 0.1686], ["Ga", 0.6667, 0.1667, 0.1686], ["Ga", 0.8333, 0.5, 0.1686], ["Ga", 0.0, 0.8333, 0.1686], ["Ga", 1.0, 0.3333, 0.1686], ["N", 0.0, 0.5, 0.1825], ["N", 0.1667, 0.8333, 0.1825], ["N", 0.0, 0.0, 0.1825], ["N", 0.1667, 0.3333, 0.1825], ["N", 0.3333, 0.6667, 0.1825], ["N", 0.3333, 0.1667, 0.1825], ["N", 0.5, 0.5, 0.1825], ["N", 0.6667, 0.8333, 0.1825], ["N", 0.5, 0.0, 0.1825], ["N", 0.6667, 0.3333, 0.1825], ["N", 0.8333, 0.6667, 0.1825], ["N", 0.8333, 0.1667, 0.1825], ["Ga", 0.0, 0.5, 0.2248], ["Ga", 0.1667, 0.8333, 0.2248], ["Ga", 0.0, 0.0, 0.2248], ["Ga", 0.1667, 0.3333, 0.2248], ["Ga", 0.3333, 0.6667, 0.2248], ["Ga", 0.3333, 0.1667, 0.2248], ["Ga", 0.5, 0.5, 0.2248], ["Ga", 0.6667, 0.8333, 0.2248], ["Ga", 0.5, 0.0, 0.2248], ["Ga", 0.6667, 0.3333, 0.2248], ["Ga", 0.8333, 0.6667, 0.2248], ["Ga", 0.8333, 0.1667, 0.2248], ["N", 0.1667, 0.6667, 0.2387], ["N", 0.3333, 1.0, 0.2387], ["N", 0.1667, 0.1667, 0.2387], ["N", 0.3333, 0.5, 0.2387], ["N", 0.5, 0.8333, 0.2387], ["N", 0.5, 0.3333, 0.2387], ["N", 0.6667, 0.6667, 0.2387], ["N", 0.8333, 1.0, 0.2387], ["N", 0.6667, 0.1667, 0.2387], ["N", 0.8333, 0.5, 0.2387], ["N", 0.0, 0.8333, 0.2387], ["N", 1.0, 0.3333, 0.2387], ["H", 0.3333, 1.0, 0.2607], ["H", 0.1667, 0.1667, 0.2607], ["H", 0.3333, 0.5, 0.2607], ["H", 0.5, 0.8333, 0.2607], ["H", 0.6667, 0.6667, 0.2607], ["H", 0.6667, 0.1667, 0.2607], ["H", 0.8333, 0.5, 0.2607], ["H", 0.0, 0.8333, 0.2607], ["H", 1.0, 0.3333, 0.2607], ["O", 0.6742, 0.8783, 0.9607], ["O", 0.1982, 0.8907, 0.8113], ["O", 0.2591, 0.3531, 0.825], ["O", 0.3051, 0.8028, 0.7822], ["O", 0.1133, 0.3256, 0.9147], ["O", 0.6468, 0.151, 0.7013], ["Lu", 0.7907, 0.029, 0.7955], ["O", 0.5181, 0.5477, 0.9616], ["O", 0.3728, 0.6575, 0.9612], ["O", 0.5423, 0.8713, 0.6805], ["B", 0.7992, 0.2969, 0.8726], ["O", 0.6885, 0.8555, 0.6443], ["O", 0.2915, 0.1271, 0.7986], ["O", 0.9019, 0.3785, 0.6821], ["B", 0.7491, 0.0681, 0.8926], ["Lu", 0.567, 0.9708, 0.7268], ["B", 0.237, 0.2461, 0.7147], ["O", 0.0581, 0.9678, 0.7851], ["B", 0.8231, 0.428, 0.9499], ["O", 0.4523, 0.9616, 0.6461], ["O", 0.8174, 0.133, 0.9597], ["O", 0.4813, 0.0103, 0.9611], ["B", 0.167, 0.0014, 0.8078], ["O", 0.1223, 0.8095, 0.6491], ["O", 0.4376, 0.9366, 0.839], ["B", 0.2053, 0.712, 0.8837], ["O", 0.6063, 0.5131, 0.8911], ["B", 0.3749, 0.9328, 0.8637], ["O", 0.3794, 0.1091, 0.7038], ["O", 0.9651, 0.4888, 0.64], ["O", 0.4685, 0.0744, 0.7488], ["O", 0.2158, 0.3458, 0.9617], ["B", 0.0185, 0.0675, 0.8429], ["O", 0.9768, 0.1772, 0.7675], ["O", 0.7092, 0.3361, 0.6465], ["O", 0.9465, 0.4449, 0.9611], ["O", 0.829, 0.8549, 0.7671], ["Lu", 0.5284, 0.1644, 0.6683], ["O", 0.3822, 0.1663, 0.9621], ["O", 0.3851, 0.0395, 0.9203], ["O", 0.1936, 0.8086, 0.9613], ["B", 0.4123, 0.5645, 0.9497], ["Lu", 0.7929, 0.3467, 0.7239], ["O", 0.3357, 0.4579, 0.7693], ["O", 0.5992, 0.6692, 0.7532], ["B", 0.3107, 0.7086, 0.7074], ["O", 0.9326, 0.2488, 0.7222], ["O", 0.1586, 0.3516, 0.6485], ["B", 0.6704, 0.9094, 0.6695], ["Lu", 0.6829, 0.5439, 0.9319], ["B", 0.889, 0.8084, 0.9492], ["O", 0.6964, 0.3819, 0.9634], ["O", 0.3623, 0.704, 0.6469], ["O", 0.6928, 0.9903, 0.8689], ["O", 0.0051, 0.9956, 0.6492], ["B", 0.7384, 0.7319, 0.7525], ["Lu", 0.1805, 0.2436, 0.7842], ["O", 0.6883, 0.1593, 0.7998], ["O", 0.39, 0.6094, 0.8234], ["O", 0.1286, 0.1525, 0.6975], ["O", 0.5589, 0.3084, 0.7299], ["Lu", 0.002, 0.4269, 0.9117], ["B", 0.6471, 0.2929, 0.8348], ["B", 0.2203, 0.379, 0.9329], ["B", 0.3604, 0.4819, 0.8334], ["B", 0.6369, 0.5901, 0.6586], ["B", 0.3539, 0.101, 0.8973], ["O", 0.8247, 0.4642, 0.9217], ["O", 0.5694, 0.8707, 0.7947], ["B", 0.7519, 0.0046, 0.9474], ["O", 0.5117, 0.5061, 0.6444], ["O", 0.5166, 0.2443, 0.8256], ["O", 0.3328, 0.3792, 0.703], ["O", 0.2186, 0.5751, 0.6979], ["O", 0.3504, 0.4968, 0.9245], ["B", 0.893, 0.1608, 0.7452], ["O", 0.7698, 0.6428, 0.6454], ["O", 0.9914, 0.8131, 0.7033], ["O", 0.8484, 0.2217, 0.6436], ["O", 0.0773, 0.6425, 0.8011], ["O", 0.3129, 0.8117, 0.6878], ["B", 0.4653, 0.1643, 0.7284], ["B", 0.1864, 0.7705, 0.7975], ["B", 0.8549, 0.3561, 0.6531], ["O", 0.4436, 0.4668, 0.8547], ["O", 0.1278, 0.0379, 0.8359], ["O", 0.8854, 0.7464, 0.8047], ["B", 0.9308, 0.8562, 0.7851], ["O", 0.8024, 0.6707, 0.737], ["Lu", 0.4067, 0.6774, 0.7769], ["O", 0.8348, 0.7045, 0.8536], ["O", 0.8085, 0.2125, 0.8942], ["O", 0.971, 0.0357, 0.87], ["O", 0.3408, 0.1489, 0.6471], ["Lu", 0.9464, 0.5943, 0.8368], ["O", 0.1756, 0.6358, 0.9086], ["O", 0.3454, 0.2143, 0.8953], ["O", 0.7562, 0.8415, 0.8285], ["O", 0.1233, 0.7011, 0.8623], ["O", 0.8187, 0.3563, 0.7682], ["O", 0.7612, 0.3861, 0.817], ["Lu", 0.7981, 0.8535, 0.8833], ["Lu", 0.847, 0.8275, 0.6744], ["Lu", 0.1862, 0.0067, 0.6769], ["O", 0.7564, 0.0517, 0.748], ["Lu", 0.5444, 0.8169, 0.8408], ["O", 0.9163, 0.419, 0.8673], ["B", 0.4169, 0.0806, 0.9494], ["O", 0.6351, 0.6372, 0.6852], ["O", 0.3963, 0.7442, 0.7301], ["B", 0.8191, 0.763, 0.8294], ["Lu", 0.0656, 0.6221, 0.6768], ["O", 0.8451, 0.6836, 0.9646], ["O", 0.6706, 0.254, 0.8613], ["Lu", 0.3375, 0.2256, 0.8485], ["O", 0.3489, 0.8262, 0.8841], ["B", 0.4141, 0.8357, 0.6634], ["B", 0.5415, 0.5617, 0.8747], ["Lu", 0.3374, 0.8081, 0.9355], ["Lu", 0.9694, 0.2047, 0.6797], ["O", 0.9647, 0.9385, 0.9602], ["B", 0.7596, 0.3, 0.7932], ["O", 0.2663, 0.2237, 0.7417], ["O", 0.8331, 0.7726, 0.9218], ["Lu", 0.4373, 0.0348, 0.7971], ["O", 0.3406, 0.0318, 0.8705], ["O", 0.9325, 0.5825, 0.7148], ["O", 0.7854, 0.9801, 0.6869], ["O", 0.7517, 0.9933, 0.9167], ["B", 0.9132, 0.6923, 0.7198], ["O", 0.5697, 0.6969, 0.8751], ["Lu", 0.4696, 0.4437, 0.7402], ["Lu", 0.3345, 0.5052, 0.6694], ["O", 0.9799, 0.1242, 0.8213]]}, "definitions": "The barrier for holes is the channel's valence edge less the insulator's, and that for electrons is the insulator's conduction edge less the channel's. By our own rule, the glass's valence edge passes over one filled level for every 20 anions, which in oxides usually puts it 0.2 to 0.7 eV under the highest, and with nitrogen can put it further. Its conduction edge passes over up to as many empty levels that are spread over fewer than ten atoms.", "run_times": ["r²SCAN and HSE06 on the channel's crystal (4 atoms): 11 s on 16 vCPUs (Intel Xeon).", "melt, quench and vibrations of the glass with PET-MAD, 6 runs (120 atoms): 993 to 2,973 s each on 4 vCPUs (AMD EPYC, Intel Xeon).", "r²SCAN relaxation of the glass in the DFT code, 6 runs (120 atoms): 394 to 1,759 s each on 16 vCPUs (Intel Xeon).", "levels of the glass in the DFT code, once with HSE06 and twice with dielectric-dependent PBE0, 6 runs (120 atoms): 572 to 1,559 s each on 16 vCPUs (Intel Xeon).", "melt and quench of the insulator on the channel with PET-MAD, 10 runs (302 atoms): 562 to 1,862 s each on 16 vCPUs (AMD EPYC, Intel Xeon).", "r²SCAN relaxation of the stack in the DFT code, 10 runs (392 atoms): 694 to 1,158 s each on 16 vCPUs (Intel Xeon)."]}